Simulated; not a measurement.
{"formula": "Y3AsTe2", "space_group": "Immm", "property": "orbital make-up of the electronic states", "method": {"name": "r²SCAN+rVV10, with Löwdin's projections of the states", "program": "our DFT code", "known_error": "In our tests on 61 crystals, our DFT code and VASP agreed within 0.05 eV on a centre and 1 point on a share nine times in ten, but another choice of orbitals often changes a share by 10 to 60% of itself, and typically moves a centre by 0.1 eV, or by 0.3 for an early metal's d and 0.7 for a metal's p."}, "notes": ["Our DFT code projects the states on free atoms' orbitals, made orthogonal by Löwdin's method, and our own script averages over energy, so counts and shares are approximate.", "A shell's centre is the mean energy of the middle 80% of its filled states, over all its element's atoms, and its marks are the means around their 10% and 90% points. Its count includes its share of the bonds, so a formally empty shell has one too.", "Energies are from the Fermi level, and states are counted down to −17 eV. A shell may have gaps between its marks, so its centre is a mean and needn't be a level. Weight in a distant band can pull a mark far out, and the centre too.", "Densities of states are of both spins, and are converged to about 5%, except beside narrow peaks and in dips. Those at the Fermi level are averaged over about 0.1 eV, so beside a steep edge they take in its tail.", "The rest of the states lies in shells that aren't named, such as most elements' outer s, or in no orbital, as between the atoms. Most metals' empty p shells aren't projected on, so their neighbours' counts and shares take in part of that weight.", "The d shell of Y is wide enough to take in part of the neighbours' states, so its weight in the filled states and at the Fermi level can be too high.", "These states are calculated without spin–orbit coupling, which would split Te 5p."], "values": {"filled_shells": {"Y 4d": {"electrons_per_atom": 2.1, "centre_eV": null, "lower_mark_eV": null, "upper_mark_eV": -0.3}, "As 4s": {"electrons_per_atom": 1.5, "centre_eV": -11.52, "lower_mark_eV": -11.7, "upper_mark_eV": -11.3}, "As 4p": {"electrons_per_atom": 3.9, "centre_eV": -3.43, "lower_mark_eV": -4.8, "upper_mark_eV": -2.8}, "Te 5s": {"electrons_per_atom": 1.6, "centre_eV": -12.77, "lower_mark_eV": -13.2, "upper_mark_eV": -12.3}, "Te 5p": {"electrons_per_atom": 4.5, "centre_eV": -4.43, "lower_mark_eV": -5.6, "upper_mark_eV": -3.1}}, "states_at_the_fermi_level_per_eV_per_atom": 0.41, "mean_states_per_eV_per_atom_in_ranges_from_the_fermi_level": {"−1.5 to 0 eV": 0.22, "−0.3 to 0 eV": 0.39, "0 to 0.3 eV": 0.48, "0 to 1.5 eV": 0.67}, "shares_at_the_fermi_level_percent": {"Y 4d": 85, "Te 5p": 6, "As 4p": 2, "the rest": 6}, "states_at_the_fermi_level_per_eV_per_atom_of_its_element": {"Y 4d": 0.7, "As 4s": 0.004, "As 4p": 0.057, "Te 5s": 0.006, "Te 5p": 0.071}}, "structure": {"cell": {"a": 4.216, "b": 6.003, "c": 13.025}, "sites": [["Y", "2a", 0, 0, 0], ["Y", "4i", 0, 0, 0.3558], ["As", "2d", 0.5, 0, 0.5], ["Te", "4j", 0.5, 0, 0.174]], "relaxed_in": "r²SCAN+rVV10", "starting_structure": "a calculated one from the Alexandria database"}, "ground_state": {"method": "r²SCAN+rVV10", "program": "our DFT code", "energy_above_hull_meV_per_atom": 30, "magnetic_order": "none"}, "notes_on_the_results": {"notes": ["Part of Y 4d lies far down, among the s bands, which pull its lower mark down to −9.3 eV, and can pull its centre too, which comes out at −3.43 eV, so neither is given as a value.", "Within 1.5 eV of the Fermi level the density of states, per eV and atom and averaged over about 0.1 eV, is highest (1.06) at the upper end of that range. Within 1.5 eV of the Fermi level it is lowest (0.031) at the lower end of that range.", "The remaining notes are on the crystal's structure and ground state.", "Another structure of this formula, one from Alexandria in space group C2/m, lies 17 meV per atom below the crystal."]}, "run_times": {"this_property": ["Our DFT code, r²SCAN+rVV10 single point with density of states (6 atoms, 9×9×9 k-mesh, 16×16×16 k-mesh for the density of states): 16 s on 16 vCPUs (AMD EPYC)."]}}